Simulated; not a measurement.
{"material": "amorphous SiO₂/largely crystalline HfO₂ with an oxide layer of 50% Dy and 50% Hg", "family": "dipole layers between amorphous silica and largely crystalline hafnia", "design": {"dopant": "Hg", "codopant": "Dy", "share": 50}, "added_cations_1e14_per_cm2": {"Dy": 3.63, "Hg": 3.63}, "method": "Learned potentials made this structure. NEP89 quenched the two films, and PET-MAD relaxed them, and then, with every mass set to 25 u, melted the middle of the stack at 5000 K, held it at 3200 K for 4.5 ps, cooled it to 1400 K in 9 ps and then to 100 K, and relaxed it. r²SCAN in our DFT code at 500 eV (PAW, Γ point, dipole correction) then relaxed it for up to 12 steps, towards 0.12 eV/Å. Atoms tagged 0 stayed where the potentials put them, and those tagged 2 moved as one body. The undoped stacks' and crystalline oxides' values were calculated beforehand in our DFT code, with the same PAW files. A threshold shift is the vacuum step of a blank, which is the same stack with a layer of HfO₂, less this stack's. The learned potential is poor for open 4f shells, so it melted Y in place of Dy, and only the DFT relaxation tells the two apart. There Dy is trivalent, with its 4f electrons held in the core, so their levels are left out of the gap.", "check_against_measurements": "This method missed its check: for six elements, differences between mean shifts were 0.32 V off, where 0.25 was allowed and predicting no change gives 0.44. That supports a large change's direction, and not its size. The other quantities are unchecked. Measured with Dy alone, in other stacks: about −0.25 V from a 1 nm cap, of which an unknown share reached the interface (Van Elshocht et al., Journal of Vacuum Science and Technology B 27, 209, 2009). No measured shift was compared for Hg.", "limits": "There is no silicon channel, gate metal or fixed charge, and the layer was put at the interface by hand. The potentials have no explicit long-range electrostatics. PET-MAD's energies favour large dipoles more than r²SCAN's do, so it probably exaggerates differences between layers. The slab's free faces can set its gap. The melt's height is fixed by an assumed volume for each oxide, which the added thickness mostly repeats.", "note": "This is one small glass. Its step scatters from glass to glass by 0.6 to 1.2 V, depending on the layer, so only the mean of many is a prediction. A state's shares are as our DFT code divides it among the atoms, and another division would give other shares.", "caution": "Some of these results are doubtful; see the notes after them.", "zero_of_the_shifts": "The blank only adds HfO₂ to HfO₂, which should shift nothing, yet its vacuum step lies 0.26 ± 0.05 V from that of the stack with no layer, for an unknown cause. So the zero of these shifts is unsure by about that much, and those from the blank were mostly more negative than the measured ones.", "r2SCAN": {"vacuum_step_hafnia_less_silica_eV": 0.051, "slab_gap_eV": 2.124, "highest_filled_state_shares": {"O": 0.95, "Si": 0.0, "Hf": 0.05, "Dy": 0.0, "Hg": 0.0}, "lowest_empty_state_shares": {"O": 0.52, "Si": 0.02, "Hf": 0.02, "Dy": 0.02, "Hg": 0.42}, "threshold_shift_V": -1.979, "largest_force_left_eV_per_angstrom": 1.39, "dopants": {"Dy": {"effective_coordination_number": 4.82, "oxygen_bond_angstrom": 2.229, "share_of_its_oxygens_on_Si": 0.18, "share_of_its_oxygens_on_Hf": 0.71}, "Hg": {"effective_coordination_number": 2.82, "oxygen_bond_angstrom": 2.129, "share_of_its_oxygens_on_Si": 0.5, "share_of_its_oxygens_on_Hf": 0.5}}, "Si_O_Si_bridges": 44, "oxygens_on_one_Si": 8, "O_O_bonds": 0}, "structure_from_the_learned_potentials": {"cell_angstrom": [10.5, 10.5, 29.0], "elements": "O O O O Si O O Si Si Si O O Si O O O O Si Si O O O O O Si Si O Si O O O O O Si Si Si O Si Si Si Si O O O O O O Si O O O O O O O O O O Si Si Si O O Si O O Si O O O Si O O O O O Hf O O Hf O O O O Hf O O O O O O O Hf O Hf O Hf O O Hf O O Hf Hf Hf Hf O Hf Hf O O Hf O O Hf O O O O O O Hf Hf O Hf O O O O O Hf Hf Hf O O Hf O Hf O O Hf O O O Dy Dy Hg O O O O O O Hg O O Hg Dy O O Dy Hg", "tags": "101101000001100010010001011001010111111110001101100101011110111010010001211112222122122111112211122211121112211212122121211121121212222212211222111111111111111111", "positions_angstrom": [[2.231, 5.926, 10.463], [8.428, 9.501, 7.365], [1.205, 2.776, 9.558], [2.084, 0.712, 16.833], [6.46, 1.243, 5.888], [8.036, 7.057, 11.641], [7.334, 5.438, 5.605], [0.918, 10.482, 6.402], [5.293, 10.36, 8.133], [8.407, 6.592, 6.064], [3.147, 2.494, 5.971], [7.83, 9.745, 12.099], [7.359, 8.435, 11.263], [2.041, 4.934, 5.942], [6.105, 4.55, 7.855], [6.341, 0.931, 7.481], [5.031, 10.217, 9.739], [0.314, 2.493, 8.215], [7.405, 8.448, 8.06], [1.898, 10.08, 10.075], [0.814, 1.424, 7.125], [8.409, 8.034, 5.233], [5.873, 8.886, 7.672], [4.78, 5.401, 9.876], [0.693, 5.272, 6.809], [4.541, 9.099, 10.832], [5.77, 8.452, 11.633], [3.574, 0.929, 6.016], [9.287, 2.164, 8.608], [5.187, 2.822, 9.818], [3.861, 0.274, 7.492], [3.544, 9.702, 11.988], [2.281, 0.068, 5.504], [0.676, 9.39, 9.253], [3.77, 6.332, 10.692], [4.54, 4.867, 13.172], [6.084, 4.872, 13.618], [0.884, 6.268, 9.637], [9.173, 1.282, 9.942], [6.743, 4.584, 15.096], [2.396, 0.292, 11.468], [7.872, 6.982, 7.556], [10.147, 10.115, 5.454], [5.003, 0.852, 5.218], [7.639, 5.934, 15.353], [0.425, 7.85, 9.8], [0.218, 3.897, 7.474], [7.421, 0.827, 12.019], [0.932, 3.518, 12.358], [9.927, 5.966, 6.038], [1.153, 6.205, 8.037], [3.83, 7.846, 10.109], [7.592, 0.254, 5.228], [1.244, 0.613, 12.533], [3.555, 4.084, 7.982], [7.669, 1.119, 10.424], [4.376, 3.575, 12.215], [6.827, 9.789, 14.964], [0.434, 3.521, 10.84], [6.264, 4.364, 6.223], [4.739, 2.3, 11.318], [9.932, 10.365, 9.7], [3.602, 4.846, 14.484], [4.898, 4.13, 8.896], [9.799, 2.314, 11.067], [6.743, 2.852, 5.774], [3.355, 4.049, 6.356], [10.461, 5.027, 10.256], [0.94, 9.397, 7.606], [4.732, 4.597, 5.668], [8.635, 9.6, 5.755], [7.524, 8.59, 9.654], [4.499, 9.559, 21.966], [2.945, 0.684, 20.039], [8.548, 0.89, 20.128], [8.322, 4.389, 20.074], [4.174, 0.656, 17.924], [7.268, 0.813, 23.726], [1.97, 9.557, 21.76], [0.728, 2.559, 23.348], [7.267, 7.815, 23.738], [3.408, 9.246, 18.094], [7.267, 4.308, 23.732], [4.824, 4.313, 23.775], [0.702, 2.145, 16.82], [4.824, 7.807, 23.777], [4.503, 2.561, 21.961], [0.546, 4.008, 19.928], [0.204, 6.01, 18.025], [4.005, 2.512, 18.54], [3.102, 4.426, 20.125], [3.302, 7.802, 20.168], [5.973, 2.56, 23.355], [9.746, 9.559, 21.969], [10.442, 1.871, 13.505], [2.954, 6.243, 18.044], [7.304, 9.719, 19.604], [4.826, 0.812, 23.777], [7.219, 6.068, 21.777], [5.971, 9.559, 23.358], [10.215, 5.657, 14.62], [0.667, 9.39, 18.118], [9.448, 2.712, 19.531], [0.722, 6.06, 23.351], [2.198, 2.655, 19.592], [0.93, 9.573, 16.089], [9.369, 2.992, 17.561], [3.384, 7.81, 22.246], [5.967, 6.06, 23.358], [1.885, 3.526, 17.55], [2.41, 8.85, 15.012], [8.632, 7.811, 22.259], [8.446, 1.51, 13.065], [7.217, 9.561, 21.773], [7.221, 6.143, 19.606], [4.502, 6.062, 21.958], [10.08, 4.313, 23.779], [6.111, 7.982, 19.604], [2.021, 7.813, 23.724], [0.561, 1.602, 18.944], [9.748, 6.063, 21.965], [1.586, 5.81, 19.548], [2.027, 9.31, 19.628], [8.262, 9.244, 17.957], [3.388, 4.311, 22.243], [5.654, 4.221, 16.179], [9.924, 8.166, 16.217], [1.974, 2.562, 21.76], [8.566, 7.795, 20.145], [2.021, 4.307, 23.717], [4.523, 7.499, 18.444], [3.389, 0.81, 22.243], [8.635, 4.312, 22.258], [10.081, 0.811, 23.778], [9.75, 2.563, 21.965], [0.726, 9.557, 23.35], [0.419, 3.081, 15.026], [8.638, 0.811, 22.255], [2.021, 0.808, 23.714], [5.514, 5.642, 18.731], [9.83, 7.825, 18.41], [1.971, 6.066, 21.764], [10.078, 7.808, 23.782], [7.223, 2.566, 21.771], [7.606, 8.116, 16.18], [4.055, 4.4, 17.504], [9.174, 6.476, 13.138], [8.181, 6.488, 17.873], [7.844, 3.356, 15.146], [4.12, 6.182, 12.267], [4.759, 0.692, 16.067], [0.751, 7.671, 19.924], [5.851, 0.21, 18.833], [1.203, 7.994, 13.087], [10.454, 0.591, 15.177], [3.321, 1.564, 11.123], [7.167, 1.338, 15.304], [4.586, 9.335, 15.139], [5.856, 1.361, 12.112], [5.354, 7.935, 16.608], [9.361, 4.997, 16.551], [1.645, 5.203, 14.331]]}, "structure_after_r2SCAN": {"cell_angstrom": [10.5, 10.5, 29.0], "elements": "O O O O Si O O Si Si Si O O Si O O O O Si Si O O O O O Si Si O Si O O O O O Si Si Si O Si Si Si Si O O O O O O Si O O O O O O O O O O Si Si Si O O Si O O Si O O O Si O O O O O Hf O O Hf O O O O Hf O O O O O O O Hf O Hf O Hf O O Hf O O Hf Hf Hf Hf O Hf Hf O O Hf O O Hf O O O O O O Hf Hf O Hf O O O O O Hf Hf Hf O O Hf O Hf O O Hf O O O Dy Dy Hg O O O O O O Hg O O Hg Dy O O Dy Hg", "tags": "101101000001100010010001011001010111111110001101100101011110111010010001211112222122122111112211122211121112211212122121211121121212222212211222111111111111111111", "positions_angstrom": [[2.203, 5.991, 10.452], [8.428, 9.501, 7.365], [1.243, 2.807, 9.515], [2.176, 1.546, 16.462], [6.46, 1.243, 5.888], [8.08, 7.053, 11.48], [7.334, 5.438, 5.605], [0.918, 10.482, 6.402], [5.293, 10.36, 8.133], [8.407, 6.592, 6.064], [3.147, 2.494, 5.971], [7.964, 9.724, 12.097], [7.403, 8.468, 11.228], [2.041, 4.934, 5.942], [6.105, 4.55, 7.855], [6.341, 0.931, 7.481], [5.036, 10.245, 9.741], [0.314, 2.493, 8.215], [7.405, 8.448, 8.06], [1.955, 10.125, 10.041], [0.814, 1.424, 7.125], [8.409, 8.034, 5.233], [5.873, 8.886, 7.672], [4.738, 5.39, 9.891], [0.693, 5.272, 6.809], [4.571, 9.13, 10.845], [5.826, 8.546, 11.667], [3.574, 0.929, 6.016], [9.287, 2.164, 8.608], [5.212, 2.828, 9.824], [3.861, 0.274, 7.492], [3.568, 9.746, 11.995], [2.281, 0.068, 5.504], [0.702, 9.438, 9.254], [3.745, 6.357, 10.69], [4.736, 4.982, 13.14], [6.272, 5.362, 13.363], [0.872, 6.33, 9.616], [9.157, 1.302, 9.957], [6.992, 5.346, 14.85], [2.424, 0.337, 11.449], [7.872, 6.982, 7.556], [10.147, 10.115, 5.454], [5.003, 0.852, 5.218], [7.964, 6.689, 14.884], [0.427, 7.904, 9.799], [0.218, 3.897, 7.474], [7.44, 0.793, 12.106], [1.089, 3.575, 12.183], [9.927, 5.966, 6.038], [1.153, 6.205, 8.037], [3.89, 7.864, 10.125], [7.592, 0.254, 5.228], [1.226, 0.673, 12.446], [3.555, 4.084, 7.982], [7.68, 1.108, 10.49], [4.632, 3.616, 12.275], [7.03, 10.545, 14.529], [0.455, 3.599, 10.728], [6.264, 4.364, 6.223], [4.81, 2.319, 11.343], [9.968, 10.41, 9.721], [3.967, 4.773, 14.568], [4.898, 4.13, 8.896], [9.832, 2.391, 11.029], [6.743, 2.852, 5.774], [3.355, 4.049, 6.356], [10.434, 5.087, 10.198], [0.94, 9.397, 7.606], [4.732, 4.597, 5.668], [8.635, 9.6, 5.755], [7.528, 8.668, 9.633], [4.574, 10.381, 21.594], [3.018, 1.485, 19.625], [8.598, 1.698, 19.73], [8.395, 5.231, 19.68], [4.188, 1.423, 17.502], [7.343, 1.635, 23.354], [2.045, 10.38, 21.388], [0.803, 3.382, 22.976], [7.343, 8.638, 23.366], [3.287, 10.014, 17.618], [7.343, 5.13, 23.36], [4.9, 5.136, 23.402], [0.664, 2.861, 16.589], [4.9, 8.63, 23.405], [4.579, 3.384, 21.589], [0.657, 4.838, 19.532], [0.315, 6.829, 17.721], [3.988, 3.286, 18.054], [3.216, 5.234, 19.692], [3.378, 8.618, 19.76], [6.048, 3.382, 22.983], [9.822, 10.381, 21.597], [10.406, 2.03, 13.319], [3.025, 7.051, 17.607], [7.365, 10.535, 19.22], [4.901, 1.634, 23.405], [7.294, 6.89, 21.405], [6.047, 10.381, 22.986], [10.768, 6.19, 14.239], [0.563, 10.315, 17.943], [9.477, 3.552, 19.247], [0.798, 6.882, 22.979], [2.275, 3.47, 19.256], [1.169, 10.286, 16.081], [9.396, 3.841, 17.277], [3.46, 8.632, 21.874], [6.043, 6.883, 22.986], [1.852, 4.334, 16.986], [2.698, 9.346, 15.009], [8.707, 8.634, 21.887], [8.473, 1.651, 12.983], [7.293, 10.383, 21.401], [7.228, 6.957, 19.269], [4.577, 6.884, 21.586], [10.155, 5.136, 23.407], [6.167, 8.807, 19.2], [2.096, 8.635, 23.352], [0.623, 2.434, 18.614], [9.823, 6.886, 21.593], [1.723, 6.638, 19.231], [2.075, 10.118, 19.338], [8.339, 10.011, 17.555], [3.463, 5.133, 21.871], [6.028, 5.243, 16.078], [10.199, 8.792, 15.905], [2.05, 3.384, 21.388], [8.6, 8.613, 19.769], [2.096, 5.129, 23.345], [4.59, 8.342, 18.033], [3.465, 1.632, 21.871], [8.711, 5.134, 21.886], [10.156, 1.634, 23.405], [9.826, 3.386, 21.593], [0.802, 10.38, 22.978], [0.139, 3.52, 14.653], [8.713, 1.633, 21.883], [2.096, 1.63, 23.342], [5.514, 6.498, 18.412], [9.874, 8.59, 18.168], [2.047, 6.888, 21.392], [10.154, 8.63, 23.41], [7.298, 3.388, 21.399], [7.759, 8.881, 15.821], [4.181, 5.208, 17.138], [9.313, 6.534, 12.875], [8.267, 7.257, 17.508], [8.026, 4.081, 14.862], [3.996, 6.194, 12.28], [4.874, 1.466, 15.651], [0.824, 8.479, 19.598], [5.863, 0.94, 18.402], [1.478, 7.814, 14.4], [10.519, 1.035, 15.034], [3.356, 1.638, 11.193], [7.221, 2.144, 15.249], [4.902, 10.163, 14.632], [5.846, 1.281, 12.143], [5.516, 8.812, 16.19], [9.537, 5.814, 16.345], [1.936, 4.692, 14.07]]}, "notes_on_the_results": {"known_limit": "Where our DFT code holds a lanthanide's 4f shell in the core, it uses pslibrary's PAW files with an added f projector. That projector was set by agreement with VASP, so a repeat in VASP isn't wholly independent. "}, "run_times": ["melt and quench of 2 cells with the learned potential PET-MAD, 64 runs (162 atoms): 2,277 to 5,205 s each on 4 vCPUs (AMD EPYC, Intel Xeon).", "r²SCAN relaxation in our DFT code, 122 runs (162 atoms): 187 to 1,549 s each on 16 vCPUs (AMD EPYC, Intel Xeon).", "HSE06 single point in our DFT code, 3 runs (162 atoms): 560 to 1,473 s each on 16 vCPUs (AMD EPYC, Intel Xeon)."]}